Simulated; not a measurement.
{"formula": "CdCN3H6I3", "space_group": "Cc", "property": "point defect", "of": {"defect": "N vacancy", "site_is_one_of": [["N", "4a", 0.0177, 0.355, 0.431], ["N", "4a", 0.0175, 0.3611, 0.7153], ["N", "4a", 0.082, 0.2391, 0.6022]]}, "method": {"name": "r²SCAN+rVV10 supercell at one k-point, searched from several starting structures in PBEsol, corrected for its size, and set against HSE06's band edges", "program": "VASP 6.6.1, with our DFT code for the band edges and the permittivity, and pydefect 0.10.1 for the correction", "known_error": "Seven anion vacancies' levels were 0.6 eV from measured ones on average; formation energies were 0.5 eV off for Schottky and Frenkel pairs, nearly all in halides, and a like calculation of neutral oxygen vacancies was 0.8 eV off."}, "notes": ["Charges from +3 to +1 were calculated, in a supercell of 84 atoms whose images lie 11.4 Å apart. There, at one mean-value k-point, away from Γ, VASP relaxed nine defect structures with PBEsol, and then, with r²SCAN+rVV10, the best at each charge that the defect held. A relaxation stops, often at its first step in the second functional, once it is predicted to gain under 4 meV more in the first or 8 meV in the second, and that gain is counted. One that runs out of steps may have up to 50 meV left. The size correction (after Kumagai and Oba) uses a static permittivity of 5.2 to 7.6 by axis.", "Only the nearest neighbours are listed, so longer bonds may be left out.", "The remaining notes are on the crystal's structure and ground state.", "The gap in r²SCAN+rVV10 is typically 20 to 30% too narrow, by our tests.", "With spin–orbit coupling a gap in r²SCAN+rVV10 is usually too narrow, so it needn't be nearer the real one than the gap without."], "caution": "Some of these results are doubtful; see the notes after them.", "values": {"stable_charges": null, "transition_levels": null, "formation_energy_with_fermi_level_at_valence_band_top_eV": null, "formation_energy_with_fermi_level_in_mid_gap_eV": null}, "structure": {"cell": {"a": 8.247, "b": 16.188, "c": 8.092, "beta": 106.2}, "sites": [["Cd", "4a", 0, 0.0463, 0], ["C", "4a", 0.0376, 0.3182, 0.5825], ["N", "4a", 0.0177, 0.355, 0.431], ["N", "4a", 0.0175, 0.3611, 0.7153], ["N", "4a", 0.082, 0.2391, 0.6022], ["H", "4a", 0.0162, 0.331, 0.8244], ["H", "4a", 0.0224, 0.3215, 0.327], ["H", "4a", 0.0939, 0.2109, 0.7161], ["H", "4a", 0.11, 0.2065, 0.5075], ["H", "4a", 0.4624, 0.0825, 0.1946], ["H", "4a", 0.4701, 0.0871, 0.9118], ["I", "4a", 0.0559, 0.2121, 0.0782], ["I", "4a", 0.2828, 0.0477, 0.5056], ["I", "4a", 0.295, 0.4504, 0.1498]], "relaxed_in": "r²SCAN+rVV10", "starting_structure": "a calculated one from the Materials Project"}, "ground_state": {"method": "r²SCAN+rVV10", "program": "our DFT code", "energy_above_hull_meV_per_atom": 14, "magnetic_order": "none"}, "notes_on_the_results": {"notes": ["The band edges are HSE06's, by our DFT code, 3.8 eV apart. Aligned by the mean electrostatic potential, HSE06's valence-band top lies 0.35 eV below r²SCAN+rVV10's, and its conduction-band bottom 0.23 eV above r²SCAN+rVV10's, whose gap is 3.23 eV with the supercell's settings. These values leave out spin–orbit coupling, which narrows the ground state's gap by 0.24 eV. Unless it is said below, a deep level stays put while those edges move, so its depth changes by that edge's shift.", "The defect's levels aren't settled, since at a charge of +1 a run didn't finish or didn't settle, and at a charge of +3 and +2 the whole cell rearranged. Started from the same rearrangement, the perfect supercell gains nothing that matters in PBEsol, so the rearrangement is the defect's own, and reaches too far for this cell.", "The study goes on without counting those runs of the defect, so none of the numbers below is settled. That leaves no calculated state at a charge of +3 and +2, though one there may be stable. It may lie far lower, so any formation energy below may be far too high, and any charge beyond those that were calculated is a guess. As the Fermi level rises through the gap, the defect's charge goes from +1 to 0. (+1/0) isn't settled: at a charge of 0, not every starting structure settled in the search for a distortion that traps its electron. It isn't known whether the defect can turn negative.", "At a charge of +1, one H atom nearby moves 2.0 Å away from the site, and then has 1 I at 1.66 Å, while one other H atom moves 1.5 Å.", "Formation energy, not settled: 2.78 eV with the Fermi level in mid-gap (0.88 eV at the valence-band top and 4.55 eV or less at the conduction-band bottom), with a chemical potential, counted from the element at 0 K, of 0.00 eV for N, in equilibrium with solid CdI₂ from the Materials Project, solid NH₄I from the Materials Project and solid Cd(NH₃)₂I₂ (structure by analogy). By these energies the crystal can't form from H₂, I₂ and N₂ at 1000 K and 1 bar (−0.71 eV for H, −1.06 eV for I and −1.03 eV for N), so, of the growths that its competing phases allow, the one that needs the least of those gases is taken, whether or not it is the best. These energies put the crystal 10 meV per atom above its competing phases of other formulas, which is within the functional's error, so it is taken as level with them, which narrows the chemical potentials' range or fixes them.", "At a charge of +3, +2 and +1 at least one starting structure didn't settle, or rearranged the whole cell, and is left out. It didn't settle on every site, so a lower one may have been missed.", "These further numbers aren't settled. States at a charge of +3 and +2 aren't counted, since the whole cell rearranged. If they are counted, then by r²SCAN+rVV10's own states, at +3, +2 and +1, (+3/+1) lies 0.40 eV above the valence-band top, and the uncounted state at a charge of +2 misses being stable by 0.02 eV. At a charge of 0 the search for a trapped electron found one that is bound by 1.72 eV, but without the electron that structure didn't settle. The distortion that traps the electron costs 1.37 eV, so that its light would peak at 0.71 eV. With a calculated band mass of 0.4 free-electron masses, a hydrogen-like model would bind the electron at a charge of 0 by roughly 0.14 eV."]}, "run_times": {"this_property": ["Our DFT code, r²SCAN single point (28 atoms, 3×3×3 k-mesh): 30 s on 4 vCPUs (AMD EPYC).", "Our DFT code, r²SCAN single point (28 atoms, 80 k-points): 19 s on 16 vCPUs (AMD EPYC).", "Our DFT code, r²SCAN single point with band energies, 2 runs (28 atoms, 3×3×3 k-mesh): 18 s (bands at 30 k-points) and 29 s (bands at 75 k-points) on 16 vCPUs (AMD EPYC).", "Our DFT code, HSE06 single point (28 atoms, 12 k-points): 98 s on 16 vCPUs (Intel Xeon).", "Our DFT code, r²SCAN single point with band energies (28 atoms, 36 k-points, bands at 4 k-points): 20 s on 16 vCPUs (Intel Xeon).", "Our DFT code, r²SCAN DFPT Γ-point phonons, permittivity and Born charges with their ground state (28 atoms, 3×3×3 k-mesh, further k-points of its own for the field's response): 3.7 min on 16 vCPUs (Intel Xeon).", "pydefect, finite-size charge corrections, 21 runs: 2 to 6 s each on 4 vCPUs, summing to 62 s.", "Its runs, timed or not, include those on the perfect crystal, and any on an element, but not those behind its hull of competing phases."]}}